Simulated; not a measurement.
{"formula": "YbLuRh4", "space_group": "F-43m", "property": "electric field gradients and quadrupole couplings", "method": {"name": "r²SCAN", "program": "dft", "known_error": "In our tests on 74 crystals, none a known magnet or with a U, 83 quadrupole couplings lay typically 10% from the measured ones, but small ones can be far off, and in four salts with nearly degenerate d orbitals Fe's Mössbauer splittings were mostly 1.6 to 3 times too large."}, "notes": ["The gradients are for atoms at rest. Vzz is the tensor's principal value of largest size. A coupling is the size of eQVzz/h, for the isotope's tabulated quadrupole moment Q (Stone, IAEA, INDC(NDS)-0833, 2021).", "Spin–orbit coupling is left out, which can move the gradients at and beside Yb and Lu. In our tests it moved some heavy elements' by next to nothing, and Bi's in Bi₂Se₃ by over half.", "The gradients are those of the magnetic state, whose order, uneven filling of the orbitals or slight distortion can give a site a gradient or an asymmetry that the structure's symmetry forbids. Where it makes a site's atoms differ, the largest is given. An NQR line leaves out the hyperfine field of that order, which would split it.", "The remaining notes are on the crystal's structure and ground state.", "r²SCAN binds trivalent Yb too weakly, by about 0.6 eV for each Yb atom beyond its usual error, and divalent YbCl₂ by 0.4, in our tests against measurement. It also puts Yb's filled 4f levels too high, which narrows the gap of a compound of divalent Yb or closes it.", "r²SCAN can give a metal moments that are too large, or that the real one lacks, and can choose the wrong order."], "caution": "Some of these results are doubtful; see the notes after them.", "structure": {"cell": {"a": 7.435}, "sites": [["Yb", "4a", 0, 0, 0], ["Lu", "4c", 0.25, 0.25, 0.25], ["Rh", "16e", 0.6249, 0.6249, 0.6249]], "relaxed_in": "r²SCAN", "starting_structure": "a guess, made by putting other elements into another crystal's structure, and relaxing or resizing it with learned potentials"}, "values": {"sites": {"Yb": {"Vzz_1e21_V_per_m2": null}, "Lu": {"Vzz_1e21_V_per_m2": 0.05, "asymmetry": 0.0, "isotope": "175Lu", "quadrupole_coupling_size_MHz": 4.34, "highest_NQR_line_MHz": 0.93}, "Rh": {"Vzz_1e21_V_per_m2": -4.01, "asymmetry": 0.01, "Vzz_axis": "along ⟨111⟩"}}}, "ground_state": {"method": "r²SCAN", "program": "dft", "energy_above_hull_meV_per_atom": 2, "magnetic_order": "antiferromagnetic", "kind_of_order_is_decided_in_this_method": false}, "notes_on_the_results": {"notes": ["In 10²¹ V/m², Vzz comes out as +12.0 (asymmetry 0.00) at Yb. That isn't given as a value, since the f shell may be partly filled, and this calculation can't be relied on for which of its orbitals are filled.", "Among the atoms of Rh, Vzz lies along 4 different directions.", "By Löwdin's projections, Rh's d orbitals hold 8.29 electrons, and dxy + dx²−y² − (dxz + dyz)/2 − dz² is +0.22, with z along the axis of Vzz. These counts move charge from anions to cations, so they compare only between sites with like neighbours, and to about 0.03 electron. A positive imbalance makes Vzz more positive, but uneven p orbitals, which aren't counted, often outweigh it.", "At Lu, a coarser mesh of k-points may change the gradient by up to a quarter, or by 0.04 × 10²¹ V/m² where it is small.", "The remaining notes are on the crystal's structure and ground state.", "The magnetic order is undecided, since the lowest states are too close to rank with confidence.", "Spin–orbit coupling takes the ground state's density of states at the Fermi level from 1.40 to 2.02 per eV per atom. So large a change may come from a sharp peak, and is then unreliable.", "Spin–orbit coupling takes the ground state's largest spin moment from 0.36 to 0.24 μB."]}, "run_times": {"this_property": ["r²SCAN single point with electric field gradients, 2 runs (12 atoms, spin-polarised): 1.8 min (490 k-points) and 6.1 min (864 k-points) on 16 vCPUs (Intel Xeon).", "r²SCAN single point (12 atoms, 512 k-points, spin-polarised): 5.5 min on 16 vCPUs (Intel Xeon).", "Together these used 3.6 vCPU-hours."]}}